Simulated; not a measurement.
{"material": "amorphous Ta₁O₂.₁₄N₀.₂₄ on InAs", "family": "amorphous insulators on silicon, germanium and other cubic channels", "design": {"channel": "InAs", "host": "Ta", "guest": null, "share": 0.5, "nitrogen": 0.1}, "what": "one periodic stack of amorphous Ta₁O₂.₁₄N₀.₂₄ and InAs(001), with two interfaces", "formula": "In48Ta44As40N12O104", "method": "A stack is periodic, with two abrupt interfaces on InAs(001), and has no native oxide, interlayer, hydrogen or fixed charge. Both of the channel's faces end in In. The insulator has just enough extra anions to take the electrons of the faces' cut bonds. The insulator was melted and quenched between the faces by the learned potential PET-MAD, with every mass set to 25 u, under restraints that keep the channel whole, its back bonds free of anions, the anions apart and the film unpolarised. Then r²SCAN relaxed it for up to about eight steps at one k-point, with the channel's inner planes held, and lined up the two sides by the potentials at their atoms. The insulator's edges are medians over 6 cells of the glass alone, which PET-MAD quenched and r²SCAN relaxed. They are from PBE0 with 1/ε∞ of exact exchange, in one snapshot of PET-MAD's zero-point and 300 K vibrations. The channel's edges are HSE06's at r²SCAN's lattice, with the valence edge raised as spin–orbit coupling raises r²SCAN's. The code is our DFT code, but for the channel's lattice and spin–orbit shift and the glass's ε∞, which are VASP's.", "check_against_measurements": {"summary": "This method failed its check, against internal photoemission from one group on 12 channels and photoemission from seven groups on silicon. Between channels, a change in the insulator's conduction edge over the channel's valence edge was 0.68 eV off (root mean square), where 0.5 was allowed and predicting no change gives 0.70. A change of insulator was 0.69 eV off for electrons, against 0.64, and 0.87 for holes, against 0.92. Without silica, both were about twice as far off as predicting no change. Against internal photoemission, the conduction edges of insulators other than silica lay 0.5 eV too low on silicon, on average, and 0.5 eV too high on germanium. Barriers for holes were 0.7 eV too high on average, and Al₂O₃'s and HfO₂'s on silicon 0.9 to 2.3 eV too high. Nine of the alloy channels weren't compared, SiGe among them. The channel's gap, which the barrier for electrons subtracts, is unchecked, as are the density, the permittivity and the bonds.", "properties": {}}, "caveats": ["The potential feels no long-range field, and it sets where the ions near the interface end up, and so the interface's dipole. Melting eight pairs again in r²SCAN moved their mean barriers by up to 0.7 eV, and the standard errors leave that out.", "A stack has a gap if r²SCAN gives it over 0.3 eV at its one k-point. The others are averaged in, and the mean is unsound if they are the majority.", "By our own rule, a cell is partly crystallised if its cations' strongest Bragg peak is over half a perfect crystal's. Glassy ones have 0.15 to 0.4 of it, and some lie between.", "The hybrid's gaps of these glasses can miss those of real films by about 2 eV either way. Silica's is 9.9 eV against a measured 8.9 (Afanas'ev and Stesmans, 2000)."], "this_stack": {"electron_barrier_ev": 2.657, "hole_barrier_ev": 1.891, "r2scan_gap_at_one_k_point_ev": 1.053}, "mean_of_all_stacks": {"electron_barrier_ev": 2.483, "hole_barrier_ev": 2.064, "percent_with_a_gap": 100.0}, "partly_crystallised": false, "strongest_bragg_peak_of_the_cations": 0.233, "mean_atom_of_the_channel_faces": {"bonds_to_insulator_anions": 2.375, "bonds_to_insulator_cations": 0.312, "bonds_along_the_face": 0.0, "share_with_under_four_bonds": 0.125}, "largest_force_left_ev_angstrom": 0.137, "quench_ps": 13.8, "structure_from_learned_potential": {"lattice_angstrom": [[12.219, 0.0, 0.0], [0.0, 12.219, 0.0], [0.0, 0.0, 33.848]], "sites_fractional": [["In", 0.9757, 0.0093, 0.4536], ["In", 0.2793, 0.2975, 0.4489], ["In", 0.9891, 0.4959, 0.4583], ["In", 0.2234, 0.7456, 0.4545], ["In", 0.515, 0.9976, 0.4348], ["In", 0.7419, 0.2721, 0.4542], ["In", 0.4818, 0.5097, 0.4441], ["In", 0.7251, 0.6764, 0.4487], ["As", 0.1272, 0.3917, 0.4059], ["As", 0.3718, 0.1357, 0.4059], ["As", 0.1157, 0.8879, 0.409], ["As", 0.3613, 0.6414, 0.4025], ["As", 0.6166, 0.3805, 0.4045], ["As", 0.8616, 0.135, 0.4064], ["As", 0.6437, 0.8541, 0.4025], ["As", 0.8786, 0.6061, 0.4021], ["In", 0.0022, 0.2529, 0.3631], ["In", 0.2474, 0.0014, 0.3617], ["In", 0.0017, 0.7544, 0.3618], ["In", 0.2524, 0.5043, 0.3589], ["In", 0.5, 0.25, 0.3595], ["In", 0.7558, 0.001, 0.36], ["In", 0.4993, 0.7502, 0.3592], ["In", 0.7446, 0.4931, 0.3578], ["As", 0.125, 0.125, 0.3159], ["As", 0.375, 0.375, 0.3159], ["As", 0.125, 0.625, 0.3159], ["As", 0.375, 0.875, 0.3159], ["As", 0.625, 0.125, 0.3159], ["As", 0.875, 0.375, 0.3159], ["As", 0.625, 0.625, 0.3159], ["As", 0.875, 0.875, 0.3159], ["In", 0.0, 0.0, 0.2707], ["In", 0.25, 0.25, 0.2707], ["In", 0.0, 0.5, 0.2707], ["In", 0.25, 0.75, 0.2707], ["In", 0.5, 0.0, 0.2707], ["In", 0.75, 0.25, 0.2707], ["In", 0.5, 0.5, 0.2707], ["In", 0.75, 0.75, 0.2707], ["As", 0.125, 0.375, 0.2256], ["As", 0.375, 0.125, 0.2256], ["As", 0.125, 0.875, 0.2256], ["As", 0.375, 0.625, 0.2256], ["As", 0.625, 0.375, 0.2256], ["As", 0.875, 0.125, 0.2256], ["As", 0.625, 0.875, 0.2256], ["As", 0.875, 0.625, 0.2256], ["In", 0.0, 0.25, 0.1805], ["In", 0.25, 0.0, 0.1805], ["In", 0.0, 0.75, 0.1805], ["In", 0.25, 0.5, 0.1805], ["In", 0.5, 0.25, 0.1805], ["In", 0.75, 0.0, 0.1805], ["In", 0.5, 0.75, 0.1805], ["In", 0.75, 0.5, 0.1805], ["As", 0.125, 0.125, 0.1354], ["As", 0.375, 0.375, 0.1354], ["As", 0.125, 0.625, 0.1354], ["As", 0.375, 0.875, 0.1354], ["As", 0.625, 0.125, 0.1354], ["As", 0.875, 0.375, 0.1354], ["As", 0.625, 0.625, 0.1354], ["As", 0.875, 0.875, 0.1354], ["In", 0.9924, 0.0137, 0.0902], ["In", 0.2406, 0.264, 0.0887], ["In", 0.9976, 0.5038, 0.0916], ["In", 0.2471, 0.7526, 0.0897], ["In", 0.4875, 0.0149, 0.0928], ["In", 0.7472, 0.2544, 0.0903], ["In", 0.4938, 0.5051, 0.0884], ["In", 0.7428, 0.755, 0.0925], ["As", 0.1077, 0.3818, 0.0408], ["As", 0.3743, 0.1437, 0.0436], ["As", 0.1283, 0.8933, 0.0489], ["As", 0.3674, 0.6327, 0.0395], ["As", 0.6226, 0.3786, 0.0449], ["As", 0.8805, 0.1483, 0.0416], ["As", 0.6056, 0.8802, 0.0524], ["As", 0.8858, 0.6474, 0.0497], ["In", 0.9958, 0.2716, 0.9821], ["In", 0.2536, 0.0072, 0.0019], ["In", 0.9844, 0.8011, 0.0034], ["In", 0.2003, 0.5415, 0.0004], ["In", 0.5287, 0.2246, 0.9962], ["In", 0.7597, 0.9864, 0.0184], ["In", 0.4711, 0.7873, 0.9991], ["In", 0.7824, 0.4973, 0.0131], ["Ta", 0.3513, 0.8699, 0.6683], ["O", 0.9142, 0.7796, 0.7126], ["Ta", 0.8496, 0.1034, 0.7948], ["O", 0.0245, 0.8653, 0.6568], ["O", 0.6569, 0.8304, 0.8377], ["Ta", 0.1942, 0.3978, 0.9051], ["O", 0.0686, 0.6713, 0.4747], ["O", 0.6765, 0.3253, 0.7247], ["N", 0.428, 0.0509, 0.5071], ["Ta", 0.4462, 0.2056, 0.6554], ["O", 0.0403, 0.4043, 0.8868], ["Ta", 0.0441, 0.9472, 0.8445], ["Ta", 0.0808, 0.6758, 0.9266], ["O", 0.1323, 0.093, 0.9707], ["Ta", 0.65, 0.145, 0.9102], ["O", 0.4968, 0.0808, 0.8089], ["N", 0.966, 0.1171, 0.5052], ["N", 0.4306, 0.3598, 0.6738], ["O", 0.8408, 0.9604, 0.7652], ["O", 0.0211, 0.4339, 0.5198], ["Ta", 0.0531, 0.4916, 0.7291], ["O", 0.6158, 0.7804, 0.9675], ["O", 0.5765, 0.6096, 0.797], ["N", 0.0821, 0.6388, 0.7438], ["O", 0.4559, 0.8776, 0.7064], ["O", 0.1257, 0.0406, 0.881], ["Ta", 0.5852, 0.4034, 0.6902], ["O", 0.1042, 0.5721, 0.593], ["O", 0.2994, 0.63, 0.4917], ["Ta", 0.5746, 0.9922, 0.7237], ["Ta", 0.3309, 0.5241, 0.5285], ["O", 0.6032, 0.211, 0.5434], ["O", 0.4785, 0.089, 0.6901], ["O", 0.4944, 0.1863, 0.6035], ["O", 0.4829, 0.4669, 0.8432], ["O", 0.7617, 0.2467, 0.789], ["Ta", 0.6449, 0.2524, 0.5966], ["O", 0.7468, 0.7383, 0.7724], ["O", 0.583, 0.9822, 0.5699], ["O", 0.1555, 0.3071, 0.9506], ["Ta", 0.8274, 0.3027, 0.7353], ["O", 0.9622, 0.5251, 0.6814], ["Ta", 0.7959, 0.8424, 0.7376], ["O", 0.7438, 0.0175, 0.9183], ["O", 0.8506, 0.3706, 0.9747], ["O", 0.829, 0.4339, 0.8914], ["O", 0.9211, 0.3842, 0.8295], ["O", 0.9696, 0.6044, 0.8999], ["Ta", 0.2643, 0.3789, 0.6579], ["O", 0.6242, 0.1362, 0.4671], ["Ta", 0.4932, 0.4721, 0.7864], ["Ta", 0.5457, 0.9397, 0.8274], ["Ta", 0.639, 0.4904, 0.5314], ["O", 0.9033, 0.1755, 0.8427], ["Ta", 0.9025, 0.1166, 0.5589], ["N", 0.7741, 0.0461, 0.5344], ["O", 0.1642, 0.5328, 0.9384], ["O", 0.3152, 0.6241, 0.5708], ["O", 0.7527, 0.794, 0.5453], ["O", 0.9164, 0.4224, 0.7482], ["O", 0.7884, 0.1917, 0.5923], ["O", 0.5016, 0.6192, 0.9382], ["O", 0.122, 0.4272, 0.7744], ["O", 0.8499, 0.6274, 0.4951], ["O", 0.4101, 0.857, 0.4566], ["O", 0.5296, 0.1025, 0.9478], ["Ta", 0.0966, 0.7491, 0.7927], ["Ta", 0.2256, 0.6579, 0.6176], ["Ta", 0.8428, 0.8954, 0.9247], ["O", 0.537, 0.9913, 0.8836], ["Ta", 0.9392, 0.5246, 0.8512], ["O", 0.4303, 0.8226, 0.5495], ["O", 0.9166, 0.326, 0.4646], ["O", 0.7683, 0.7686, 0.9112], ["O", 0.3107, 0.1008, 0.926], ["N", 0.888, 0.8679, 0.479], ["O", 0.1523, 0.3565, 0.6163], ["Ta", 0.6074, 0.192, 0.8064], ["N", 0.3464, 0.4891, 0.776], ["O", 0.9974, 0.2076, 0.9188], ["O", 0.9306, 0.947, 0.8819], ["O", 0.2311, 0.4679, 0.8534], ["Ta", 0.01, 0.8572, 0.6032], ["O", 0.9804, 0.8094, 0.8226], ["O", 0.1547, 0.7949, 0.5994], ["Ta", 0.5798, 0.081, 0.5168], ["O", 0.7852, 0.2448, 0.9065], ["N", 0.7251, 0.5477, 0.9571], ["O", 0.2186, 0.4332, 0.5461], ["O", 0.369, 0.4176, 0.4784], ["O", 0.4863, 0.4927, 0.5379], ["O", 0.1592, 0.2468, 0.4881], ["Ta", 0.8533, 0.4706, 0.6494], ["Ta", 0.0744, 0.4311, 0.5765], ["O", 0.2153, 0.8766, 0.6882], ["O", 0.352, 0.4362, 0.9164], ["O", 0.6168, 0.264, 0.6532], ["O", 0.6113, 0.7775, 0.6142], ["O", 0.2419, 0.6821, 0.8087], ["N", 0.1043, 0.8523, 0.7523], ["Ta", 0.5048, 0.8763, 0.5929], ["Ta", 0.9526, 0.7356, 0.5022], ["N", 0.605, 0.2069, 0.8626], ["Ta", 0.464, 0.5209, 0.8948], ["Ta", 0.6526, 0.669, 0.9326], ["O", 0.6944, 0.9117, 0.7012], ["O", 0.222, 0.8774, 0.5013], ["O", 0.1843, 0.7287, 0.8921], ["Ta", 0.0178, 0.2685, 0.5031], ["O", 0.4233, 0.8507, 0.8262], ["Ta", 0.7598, 0.9098, 0.511], ["O", 0.7057, 0.3839, 0.5015], ["O", 0.898, 0.1681, 0.7434], ["O", 0.6236, 0.6352, 0.8759], ["Ta", 0.3687, 0.9053, 0.5052], ["Ta", 0.2172, 0.5208, 0.8033], ["O", 0.5751, 0.9126, 0.7705], ["Ta", 0.3073, 0.776, 0.8567], ["O", 0.816, 0.6028, 0.8326], ["O", 0.9905, 0.2575, 0.5605], ["O", 0.9933, 0.8019, 0.9357], ["O", 0.6299, 0.1137, 0.7475], ["O", 0.8519, 0.3345, 0.6799], ["O", 0.9865, 0.7629, 0.5544], ["O", 0.5912, 0.4315, 0.91], ["O", 0.7109, 0.5993, 0.5613], ["O", 0.5338, 0.3193, 0.7871], ["O", 0.4101, 0.9587, 0.6255], ["O", 0.6905, 0.4761, 0.6605], ["Ta", 0.9157, 0.2903, 0.8779], ["O", 0.8566, 0.821, 0.6104], ["O", 0.1785, 0.8641, 0.8309], ["Ta", 0.0784, 0.7788, 0.7046], ["O", 0.3634, 0.7452, 0.6372], ["O", 0.9988, 0.0373, 0.8049], ["O", 0.6521, 0.396, 0.5813], ["O", 0.9847, 0.0043, 0.5845], ["O", 0.6454, 0.2635, 0.9537], ["O", 0.618, 0.9271, 0.4912], ["O", 0.2936, 0.2177, 0.6486], ["O", 0.5458, 0.4965, 0.7311], ["O", 0.6108, 0.584, 0.4812], ["O", 0.34, 0.8862, 0.8942], ["Ta", 0.4165, 0.9935, 0.9255], ["Ta", 0.7291, 0.3984, 0.9324], ["Ta", 0.7481, 0.717, 0.5971], ["O", 0.1661, 0.4159, 0.6981], ["O", 0.2154, 0.2565, 0.8819], ["O", 0.7161, 0.0572, 0.8178], ["O", 0.0513, 0.5895, 0.8216], ["O", 0.387, 0.6536, 0.8717], ["O", 0.2897, 0.5166, 0.6375], ["O", 0.1012, 0.6783, 0.9846], ["Ta", 0.1559, 0.1503, 0.9187], ["N", 0.8601, 0.9038, 0.981], ["Ta", 0.6827, 0.6824, 0.8249], ["N", 0.3883, 0.9209, 0.9743], ["O", 0.9265, 0.4338, 0.6031], ["O", 0.1582, 0.6773, 0.668], ["O", 0.8119, 0.6196, 0.6319]]}, "structure_after_r2scan": {"lattice_angstrom": [[12.219, 0.0, 0.0], [0.0, 12.219, 0.0], [0.0, 0.0, 33.848]], "sites_fractional": [["In", 0.9791, 0.9935, 0.4539], ["In", 0.279, 0.2866, 0.449], ["In", 0.9845, 0.4801, 0.4611], ["In", 0.2322, 0.7301, 0.4552], ["In", 0.5141, 0.986, 0.4353], ["In", 0.7434, 0.2515, 0.454], ["In", 0.4835, 0.4977, 0.4452], ["In", 0.7304, 0.6484, 0.4515], ["As", 0.1263, 0.3858, 0.4072], ["As", 0.3735, 0.1272, 0.4067], ["As", 0.123, 0.8782, 0.4104], ["As", 0.3656, 0.6306, 0.4028], ["As", 0.6194, 0.3695, 0.4054], ["As", 0.8654, 0.1229, 0.4063], ["As", 0.6477, 0.8451, 0.4044], ["As", 0.8824, 0.5951, 0.4016], ["In", 0.0007, 0.2497, 0.3637], ["In", 0.2456, 0.9984, 0.3621], ["In", 0.0003, 0.7531, 0.3629], ["In", 0.249, 0.5001, 0.3594], ["In", 0.4971, 0.2462, 0.3597], ["In", 0.75, 0.995, 0.3606], ["In", 0.4996, 0.7496, 0.3603], ["In", 0.7406, 0.4893, 0.3581], ["As", 0.125, 0.125, 0.3159], ["As", 0.375, 0.375, 0.3159], ["As", 0.125, 0.625, 0.3159], ["As", 0.375, 0.875, 0.3159], ["As", 0.625, 0.125, 0.3159], ["As", 0.875, 0.375, 0.3159], ["As", 0.625, 0.625, 0.3159], ["As", 0.875, 0.875, 0.3159], ["In", 0.0, 0.0, 0.2707], ["In", 0.25, 0.25, 0.2707], ["In", 0.0, 0.5, 0.2707], ["In", 0.25, 0.75, 0.2707], ["In", 0.5, 0.0, 0.2707], ["In", 0.75, 0.25, 0.2707], ["In", 0.5, 0.5, 0.2707], ["In", 0.75, 0.75, 0.2707], ["As", 0.125, 0.375, 0.2256], ["As", 0.375, 0.125, 0.2256], ["As", 0.125, 0.875, 0.2256], ["As", 0.375, 0.625, 0.2256], ["As", 0.625, 0.375, 0.2256], ["As", 0.875, 0.125, 0.2256], ["As", 0.625, 0.875, 0.2256], ["As", 0.875, 0.625, 0.2256], ["In", 0.0, 0.25, 0.1805], ["In", 0.25, 0.0, 0.1805], ["In", 0.0, 0.75, 0.1805], ["In", 0.25, 0.5, 0.1805], ["In", 0.5, 0.25, 0.1805], ["In", 0.75, 0.0, 0.1805], ["In", 0.5, 0.75, 0.1805], ["In", 0.75, 0.5, 0.1805], ["As", 0.125, 0.125, 0.1354], ["As", 0.375, 0.375, 0.1354], ["As", 0.125, 0.625, 0.1354], ["As", 0.375, 0.875, 0.1354], ["As", 0.625, 0.125, 0.1354], ["As", 0.875, 0.375, 0.1354], ["As", 0.625, 0.625, 0.1354], ["As", 0.875, 0.875, 0.1354], ["In", 0.9971, 0.0073, 0.0902], ["In", 0.245, 0.2582, 0.0888], ["In", 0.0023, 0.4985, 0.0916], ["In", 0.2553, 0.743, 0.0906], ["In", 0.4928, 0.0097, 0.0923], ["In", 0.7515, 0.2488, 0.0897], ["In", 0.5015, 0.4967, 0.0888], ["In", 0.748, 0.7495, 0.0919], ["As", 0.1096, 0.37, 0.0419], ["As", 0.3749, 0.1333, 0.0434], ["As", 0.131, 0.8787, 0.0514], ["As", 0.3739, 0.6203, 0.0411], ["As", 0.6227, 0.3663, 0.0439], ["As", 0.8869, 0.1394, 0.0411], ["As", 0.614, 0.8773, 0.0518], ["As", 0.886, 0.635, 0.0492], ["In", 0.0053, 0.2517, 0.9825], ["In", 0.2603, 0.9853, 0.0045], ["In", 0.9942, 0.782, 0.0045], ["In", 0.2094, 0.5246, 0.0023], ["In", 0.5275, 0.2089, 0.9958], ["In", 0.7689, 0.9777, 0.0154], ["In", 0.4824, 0.7722, 0.0022], ["In", 0.789, 0.4778, 0.0133], ["Ta", 0.3597, 0.8372, 0.6709], ["O", 0.921, 0.7499, 0.7137], ["Ta", 0.8564, 0.0698, 0.797], ["O", 0.0321, 0.8428, 0.6586], ["O", 0.6704, 0.7977, 0.8397], ["Ta", 0.2004, 0.3699, 0.9079], ["O", 0.0771, 0.6592, 0.4733], ["O", 0.6826, 0.2905, 0.7268], ["N", 0.4386, 0.0248, 0.5073], ["Ta", 0.454, 0.1717, 0.6563], ["O", 0.0448, 0.3772, 0.891], ["Ta", 0.0522, 0.9152, 0.8456], ["Ta", 0.0861, 0.6486, 0.9282], ["O", 0.1403, 0.0639, 0.9714], ["Ta", 0.6588, 0.1147, 0.9128], ["O", 0.504, 0.0458, 0.8121], ["N", 0.9675, 0.0989, 0.5061], ["N", 0.4372, 0.3263, 0.6757], ["O", 0.849, 0.926, 0.7679], ["O", 0.0224, 0.4107, 0.5227], ["Ta", 0.0585, 0.459, 0.7319], ["O", 0.6201, 0.7535, 0.9682], ["O", 0.5877, 0.5726, 0.799], ["N", 0.0844, 0.6065, 0.7472], ["O", 0.4599, 0.8456, 0.7109], ["O", 0.1322, 0.0079, 0.8831], ["Ta", 0.5917, 0.3708, 0.6929], ["O", 0.1102, 0.5406, 0.5975], ["O", 0.3112, 0.6198, 0.495], ["Ta", 0.5797, 0.9564, 0.7261], ["Ta", 0.3348, 0.5065, 0.5298], ["O", 0.6164, 0.1819, 0.5448], ["O", 0.4872, 0.0532, 0.6902], ["O", 0.5023, 0.1561, 0.6041], ["O", 0.488, 0.436, 0.8458], ["O", 0.7676, 0.2116, 0.7906], ["Ta", 0.6524, 0.224, 0.598], ["O", 0.754, 0.7037, 0.7735], ["O", 0.5931, 0.9575, 0.5721], ["O", 0.1639, 0.2786, 0.9534], ["Ta", 0.8344, 0.2676, 0.7368], ["O", 0.963, 0.4956, 0.685], ["Ta", 0.802, 0.8103, 0.7396], ["O", 0.7522, 0.9888, 0.9211], ["O", 0.859, 0.35, 0.9757], ["O", 0.8328, 0.4007, 0.8912], ["O", 0.9361, 0.3522, 0.8316], ["O", 0.9731, 0.5749, 0.9032], ["Ta", 0.2706, 0.3464, 0.6603], ["O", 0.6318, 0.1112, 0.468], ["Ta", 0.4999, 0.4376, 0.7892], ["Ta", 0.5579, 0.9063, 0.8302], ["Ta", 0.6399, 0.4618, 0.5333], ["O", 0.9065, 0.1422, 0.8452], ["Ta", 0.9121, 0.0919, 0.5607], ["N", 0.7846, 0.0153, 0.537], ["O", 0.1701, 0.5072, 0.9408], ["O", 0.3197, 0.5997, 0.5741], ["O", 0.7813, 0.7591, 0.5434], ["O", 0.9223, 0.3868, 0.7506], ["O", 0.7979, 0.167, 0.5934], ["O", 0.5078, 0.5865, 0.9406], ["O", 0.1284, 0.3961, 0.7766], ["O", 0.8689, 0.5959, 0.4946], ["O", 0.4163, 0.8375, 0.4551], ["O", 0.5349, 0.0785, 0.9491], ["Ta", 0.1071, 0.7159, 0.7939], ["Ta", 0.2323, 0.6256, 0.6215], ["Ta", 0.8522, 0.8658, 0.9261], ["O", 0.5467, 0.9566, 0.8864], ["Ta", 0.9488, 0.4929, 0.8544], ["O", 0.4439, 0.793, 0.5494], ["O", 0.9171, 0.3107, 0.4657], ["O", 0.7759, 0.74, 0.9138], ["O", 0.3188, 0.074, 0.9254], ["N", 0.8974, 0.8481, 0.4787], ["O", 0.1654, 0.3255, 0.6165], ["Ta", 0.6137, 0.1578, 0.8085], ["N", 0.3526, 0.455, 0.7785], ["O", 0.0058, 0.1782, 0.9198], ["O", 0.9355, 0.9156, 0.8816], ["O", 0.2381, 0.4373, 0.8559], ["Ta", 0.0233, 0.8324, 0.6047], ["O", 0.9911, 0.7778, 0.8234], ["O", 0.1658, 0.7647, 0.6035], ["Ta", 0.5904, 0.0527, 0.5177], ["O", 0.7937, 0.2143, 0.91], ["N", 0.7317, 0.5206, 0.957], ["O", 0.2215, 0.4148, 0.5457], ["O", 0.3704, 0.4052, 0.4785], ["O", 0.4877, 0.4686, 0.5404], ["O", 0.1582, 0.2276, 0.4861], ["Ta", 0.8595, 0.4373, 0.6521], ["Ta", 0.0812, 0.4008, 0.5787], ["O", 0.2219, 0.8485, 0.6884], ["O", 0.3577, 0.4047, 0.9201], ["O", 0.6217, 0.2329, 0.6546], ["O", 0.6258, 0.7484, 0.6128], ["O", 0.2515, 0.6505, 0.8104], ["N", 0.1187, 0.8183, 0.7534], ["Ta", 0.5168, 0.847, 0.5929], ["Ta", 0.962, 0.7163, 0.5027], ["N", 0.6158, 0.1748, 0.8646], ["Ta", 0.4681, 0.4905, 0.8973], ["Ta", 0.6566, 0.641, 0.9334], ["O", 0.7014, 0.8812, 0.703], ["O", 0.2336, 0.8596, 0.5025], ["O", 0.1875, 0.6998, 0.8929], ["Ta", 0.0193, 0.2503, 0.5034], ["O", 0.4356, 0.8159, 0.8292], ["Ta", 0.7695, 0.8821, 0.5118], ["O", 0.703, 0.3575, 0.502], ["O", 0.9043, 0.1331, 0.7453], ["O", 0.6287, 0.6067, 0.8772], ["Ta", 0.3811, 0.878, 0.5055], ["Ta", 0.224, 0.4897, 0.8056], ["O", 0.5876, 0.8776, 0.7732], ["Ta", 0.3149, 0.7476, 0.8591], ["O", 0.8254, 0.571, 0.8349], ["O", 0.002, 0.2328, 0.5619], ["O", 0.9991, 0.7765, 0.9369], ["O", 0.6314, 0.08, 0.7499], ["O", 0.86, 0.2992, 0.6814], ["O", 0.0086, 0.7463, 0.5531], ["O", 0.5969, 0.4021, 0.9124], ["O", 0.7196, 0.5701, 0.5602], ["O", 0.5388, 0.2852, 0.7899], ["O", 0.4181, 0.9205, 0.6263], ["O", 0.698, 0.4451, 0.6641], ["Ta", 0.9221, 0.259, 0.8796], ["O", 0.8746, 0.7831, 0.6107], ["O", 0.189, 0.8347, 0.8326], ["Ta", 0.0834, 0.7515, 0.7054], ["O", 0.3678, 0.7051, 0.6447], ["O", 0.0079, 0.0069, 0.8065], ["O", 0.655, 0.3686, 0.5828], ["O", 0.9955, 0.9794, 0.5856], ["O", 0.655, 0.2354, 0.9565], ["O", 0.6252, 0.8989, 0.4945], ["O", 0.3014, 0.1855, 0.6514], ["O", 0.5503, 0.4624, 0.7334], ["O", 0.6128, 0.5622, 0.4838], ["O", 0.3488, 0.8538, 0.8972], ["Ta", 0.4242, 0.9669, 0.927], ["Ta", 0.7356, 0.3689, 0.9336], ["Ta", 0.7615, 0.685, 0.5966], ["O", 0.1696, 0.384, 0.6996], ["O", 0.2181, 0.2295, 0.8837], ["O", 0.722, 0.022, 0.8194], ["O", 0.061, 0.5591, 0.8254], ["O", 0.3897, 0.622, 0.8751], ["O", 0.2973, 0.4849, 0.6408], ["O", 0.11, 0.6587, 0.986], ["Ta", 0.163, 0.1191, 0.9193], ["N", 0.8695, 0.8828, 0.9824], ["Ta", 0.6928, 0.6491, 0.8261], ["N", 0.3934, 0.9003, 0.9764], ["O", 0.9361, 0.4025, 0.6064], ["O", 0.159, 0.6455, 0.6715], ["O", 0.8154, 0.5845, 0.6315]]}, "definitions": "The barrier for holes is the channel's valence edge less the insulator's, and that for electrons is the insulator's conduction edge less the channel's. By our own rule, the glass's valence edge passes over one filled level for every 20 anions, which in oxides usually puts it 0.2 to 0.7 eV under the highest, and with nitrogen can put it further. Its conduction edge passes over up to as many empty levels that are spread over fewer than ten atoms.", "run_times": ["r²SCAN and HSE06 on the channel's crystal in our DFT code (8 atoms): 52 s on 16 vCPUs (AMD EPYC).", "melt, quench and vibrations of the glass with PET-MAD, 6 runs (98 atoms): 808 to 2,066 s each on 4 vCPUs (AMD EPYC, Intel Xeon).", "r²SCAN relaxation of the glass in our DFT code, 6 runs (98 atoms): 106 to 384 s each on 16 vCPUs (AMD EPYC).", "levels of the glass in our DFT code, once with HSE06 and twice with dielectric-dependent PBE0, 6 runs (98 atoms): 179 to 394 s each on 16 vCPUs (AMD EPYC).", "melt and quench of the insulator on the channel with PET-MAD, 10 runs (248 atoms): 438 to 1,393 s each on 16 vCPUs (AMD EPYC, Intel Xeon).", "r²SCAN relaxation of the stack in our DFT code, 10 runs (248 atoms): 301 to 1,187 s each on 16 vCPUs (AMD EPYC, Intel Xeon)."]}